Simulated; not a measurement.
{"formula": "Ca3Mn2Cu2As4", "space_group": "P-3m1", "property": "altermagnetism and spin splitting", "method": {"name": "r²SCAN", "program": "dft", "known_error": "Its classing of a given order agreed with a second analysis for all 137 antiferromagnets in our tests, so it is as sure as the calculated order and structure."}, "notes": ["These values belong to the calculated collinear order, which may well not be the real one, and another order would have others.", "In the calculated order, spins are opposed in all of the Mn–Mn pairs at 2.93 Å and in none at 4.18 Å. The real crystal's pattern can be another.", "The remaining notes are on the crystal's structure and ground state.", "A non-collinear magnetic order, of which none was calculated, may be lower.", "r²SCAN can choose the wrong magnetic order, or give one to a crystal that really has none."], "caution": "The crystal's structure or ground state is in some doubt; see the notes after the results.", "structure": {"cell": {"a": 4.181, "c": 14.942}, "sites": [["Ca", "1a", 0, 0, 0], ["Ca", "2c", 0, 0, 0.2652], ["Mn", "2d", "1/3", "2/3", 0.4447], ["Cu", "2d", "1/3", "2/3", 0.8662], ["As", "2d", "1/3", "2/3", 0.1324], ["As", "2d", "1/3", "2/3", 0.6134]], "relaxed_in": "r²SCAN", "starting_structure": "a calculated one from the Alexandria database"}, "values": {"is_altermagnet": false, "largest_spin_moment_within_a_sphere_μB": 4.02}, "ground_state": {"method": "r²SCAN", "program": "dft", "energy_above_hull_meV_per_atom": 1, "magnetic_order": "antiferromagnetic"}, "notes_on_the_results": {"notes": ["It isn't an altermagnet, since an inversion takes one spin's atoms to the other's, which makes the two spins' bands the same at every k-point. None of the orders that were searched is one.", "The remaining notes are on the crystal's structure and ground state.", "Calculated moments can open a gap as narrow as this crystal's in one that is really a metal, as r²SCAN's do in TaSe₂, though a real gap may also be wider."]}}